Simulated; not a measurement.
{"material": "amorphous SiO₂/largely crystalline HfO₂ with an oxide layer of 75% Ge and 25% Pm", "family": "dipole layers between amorphous silica and largely crystalline hafnia", "design": {"dopant": "Ge", "codopant": "Pm", "share": 25}, "added_cations_1e14_per_cm2": {"Ge": 5.44, "Pm": 1.81}, "method": "Learned potentials made this structure. NEP89 quenched the two films, and PET-MAD relaxed them, and then, with every mass set to 25 u, melted the middle of the stack at 5000 K, held it at 3200 K for 4.5 ps, cooled it to 1400 K in 9 ps and then to 100 K, and relaxed it. r²SCAN in our DFT code at 500 eV (PAW, Γ point, dipole correction) then relaxed it for up to 12 steps, towards 0.12 eV/Å. Atoms tagged 0 stayed where the potentials put them, and those tagged 2 moved as one body. The undoped stacks' and crystalline oxides' values were calculated beforehand in our DFT code, with the same PAW files. A threshold shift is the vacuum step of a blank, which is the same stack with a layer of HfO₂, less this stack's. The learned potential is poor for open 4f shells, so it melted La in place of Pm, and only the DFT relaxation tells the two apart. There Pm is trivalent, with its 4f electrons held in the core, so their levels are left out of the gap.", "check_against_measurements": "This method missed its check: for six elements, differences between mean shifts were 0.32 V off, where 0.25 was allowed and predicting no change gives 0.44. That supports a large change's direction, and not its size. The other quantities are unchecked. No measured shift was compared for Ge. No measured shift was compared for Pm.", "limits": "There is no silicon channel, gate metal or fixed charge, and the layer was put at the interface by hand. The potentials have no explicit long-range electrostatics. PET-MAD's energies favour large dipoles more than r²SCAN's do, so it probably exaggerates differences between layers. The slab's free faces can set its gap. The melt's height is fixed by an assumed volume for each oxide, which the added thickness mostly repeats.", "note": "This is one small glass. Its step scatters from glass to glass by 0.6 to 1.2 V, depending on the layer, so only the mean of many is a prediction. A state's shares are as our DFT code divides it among the atoms, and another division would give other shares.", "caution": "Some of these results are doubtful; see the notes after them.", "zero_of_the_shifts": "The blank only adds HfO₂ to HfO₂, which should shift nothing, yet its vacuum step lies 0.26 ± 0.05 V from that of the stack with no layer, for an unknown cause. So the zero of these shifts is unsure by about that much, and those from the blank were mostly more negative than the measured ones. This layer's mean shift is negative from the blank and positive from the stack with no layer, so the calculation doesn't show which way it moves a threshold.", "threshold_shift_of_all_cells_V": {"mean": -0.128, "standard_error": 0.075, "cells": 126, "mean_from_the_stack_with_no_layer": 0.147}, "r2SCAN": {"vacuum_step_hafnia_less_silica_eV": -0.804, "slab_gap_eV": 4.064, "highest_filled_state_shares": {"Si": 0.0, "O": 0.95, "Hf": 0.05, "Pm": 0.0, "Ge": 0.0}, "lowest_empty_state_shares": {"Si": 0.01, "O": 0.59, "Hf": 0.17, "Pm": 0.03, "Ge": 0.2}, "threshold_shift_V": -0.74, "largest_force_left_eV_per_angstrom": 0.108, "dopants": {"Ge": {"effective_coordination_number": 4.08, "oxygen_bond_angstrom": 1.772, "share_of_its_oxygens_on_Si": 0.1, "share_of_its_oxygens_on_Hf": 0.65}, "Pm": {"effective_coordination_number": 4.71, "oxygen_bond_angstrom": 2.344, "share_of_its_oxygens_on_Si": 0.12, "share_of_its_oxygens_on_Hf": 0.62}}, "Si_O_Si_bridges": 46, "oxygens_on_one_Si": 4, "O_O_bonds": 0}, "structure_from_the_learned_potentials": {"cell_angstrom": [10.5, 10.5, 29.0], "elements": "Si O Si Si Si O O O O Si O O Si O O O O O Si O O Si O O Si Si O Si O Si O O O O Si O O Si O Si O O O Si Si O Si Si Si O Si O O O Si O O O O O O O O Si O O O O O Si O O Hf O Hf O O O O O O Hf O O O Hf Hf O Hf O O Hf Hf Hf O O Hf O Hf O O Hf Hf Hf O Hf O O O Hf O O Hf Hf Hf O O O O O O Hf O O Hf O O O O O O O O O O Hf O O Hf Hf O O O O O O O O O O Pm Ge O Pm O O O O O O Ge Ge Ge O Ge O Ge", "tags": "00001001110001000001110011011001110110111000011011000011100110111100100022121212221221212222211121112112212222112212212112211122222111111211111111111111111111111111111", "positions_angstrom": [[8.664, 9.329, 6.177], [10.185, 8.838, 6.116], [7.684, 6.596, 6.03], [7.259, 2.282, 8.456], [10.334, 7.423, 13.219], [2.057, 10.131, 6.098], [5.978, 1.662, 7.662], [4.513, 6.786, 12.291], [5.998, 9.417, 12.524], [2.783, 2.366, 9.028], [9.453, 3.037, 5.183], [3.985, 9.291, 7.573], [4.941, 5.082, 6.203], [10.191, 0.124, 9.164], [10.035, 4.465, 7.432], [1.264, 8.725, 8.162], [8.048, 9.364, 7.697], [1.68, 3.224, 8.23], [7.469, 8.053, 8.497], [3.394, 9.756, 12.454], [3.652, 7.364, 9.645], [1.802, 9.813, 12.25], [6.226, 5.941, 5.687], [8.746, 0.332, 5.567], [5.259, 4.336, 9.106], [3.965, 6.309, 10.848], [8.416, 2.32, 7.341], [9.183, 0.81, 10.254], [4.142, 3.185, 9.258], [5.539, 1.998, 6.117], [4.389, 0.881, 5.846], [1.358, 0.093, 18.128], [10.155, 8.155, 10.131], [7.809, 1.387, 9.669], [3.386, 0.126, 6.888], [2.174, 1.959, 10.46], [0.461, 4.928, 9.906], [2.026, 5.938, 6.051], [8.792, 10.134, 11.304], [4.82, 10.087, 11.667], [6.755, 3.709, 9.031], [6.88, 1.986, 5.194], [7.811, 8.13, 5.429], [4.512, 8.522, 8.875], [0.859, 4.606, 8.346], [10.002, 1.976, 11.004], [1.024, 2.081, 11.573], [1.22, 8.806, 6.54], [1.099, 5.051, 11.416], [2.629, 5.455, 11.142], [9.922, 4.499, 5.804], [8.8, 5.603, 5.408], [1.813, 5.718, 7.652], [5.887, 7.891, 8.356], [8.853, 8.539, 11.024], [1.054, 3.593, 12.179], [5.085, 1.233, 11.683], [4.932, 5.23, 7.807], [3.539, 5.602, 5.585], [1.657, 9.648, 10.635], [1.223, 0.83, 12.612], [0.9, 5.006, 5.287], [4.765, 9.615, 10.095], [0.601, 9.3, 9.485], [7.652, 8.029, 10.096], [9.217, 10.412, 14.815], [4.967, 3.49, 5.893], [1.839, 7.519, 5.798], [8.938, 7.854, 12.468], [8.409, 1.913, 5.77], [7.998, 6.759, 7.645], [3.024, 1.074, 8.131], [6.308, 5.163, 22.291], [7.42, 3.413, 22.0], [5.633, 5.666, 13.458], [10.141, 10.41, 21.803], [3.487, 2.642, 16.7], [7.75, 1.664, 23.814], [9.738, 8.96, 18.118], [4.941, 1.66, 23.766], [10.14, 3.406, 21.799], [3.644, 10.41, 23.389], [1.625, 7.323, 18.233], [2.172, 10.409, 21.997], [7.421, 10.415, 22.001], [2.615, 8.756, 17.328], [1.056, 1.66, 22.28], [1.272, 3.037, 17.966], [1.058, 8.66, 22.282], [2.499, 8.661, 23.812], [2.499, 1.663, 23.806], [8.896, 3.41, 23.387], [1.058, 5.159, 22.281], [10.436, 3.535, 19.54], [0.57, 1.712, 20.158], [8.494, 3.476, 19.016], [6.309, 8.664, 22.289], [5.175, 5.32, 10.372], [0.051, 6.923, 19.285], [9.002, 1.333, 17.189], [4.892, 10.413, 21.806], [4.616, 6.704, 19.739], [4.656, 3.274, 19.689], [8.895, 10.412, 23.389], [7.752, 5.161, 23.817], [10.371, 10.373, 19.657], [10.193, 1.661, 23.759], [4.942, 5.162, 23.765], [2.17, 6.91, 21.998], [6.305, 1.663, 22.29], [7.915, 5.376, 16.463], [6.145, 1.635, 20.149], [3.644, 6.909, 23.39], [3.642, 3.41, 23.389], [7.673, 8.797, 18.558], [10.139, 6.909, 21.799], [4.942, 8.66, 23.762], [0.303, 4.04, 15.42], [2.499, 5.16, 23.811], [0.694, 8.667, 20.249], [2.654, 5.281, 16.82], [8.898, 6.91, 23.39], [7.752, 8.666, 23.816], [3.691, 1.544, 19.352], [4.835, 10.362, 19.651], [3.933, 7.768, 16.229], [4.891, 6.91, 21.806], [10.194, 5.158, 23.756], [4.891, 3.41, 21.807], [2.171, 3.412, 21.994], [10.194, 8.655, 23.758], [3.621, 5.017, 19.709], [6.193, 5.314, 20.15], [6.249, 8.532, 20.108], [7.696, 8.271, 16.466], [10.347, 10.084, 16.392], [6.049, 3.411, 18.23], [7.42, 6.914, 22.006], [7.323, 1.621, 18.288], [7.319, 5.086, 18.398], [3.81, 8.646, 19.194], [1.273, 8.907, 15.915], [9.804, 7.101, 14.745], [10.399, 5.196, 17.962], [0.924, 8.643, 13.011], [4.686, 1.319, 14.339], [5.381, 6.178, 17.848], [7.364, 1.577, 13.606], [7.069, 6.817, 14.184], [8.382, 6.831, 18.982], [7.038, 9.832, 14.419], [2.134, 1.525, 17.231], [0.389, 6.106, 12.427], [9.367, 2.329, 15.036], [0.728, 5.219, 20.241], [6.211, 10.268, 18.184], [8.378, 0.064, 19.441], [0.955, 1.258, 15.899], [6.376, 1.525, 16.402], [3.601, 0.19, 16.85], [4.162, 6.08, 16.504], [1.1, 4.526, 16.849], [8.203, 6.822, 15.536], [5.782, 3.789, 12.908], [4.661, 1.474, 16.09], [4.78, 5.261, 15.125], [5.768, 2.053, 13.086]]}, "structure_after_r2SCAN": {"cell_angstrom": [10.5, 10.5, 29.0], "elements": "Si O Si Si Si O O O O Si O O Si O O O O O Si O O Si O O Si Si O Si O Si O O O O Si O O Si O Si O O O Si Si O Si Si Si O Si O O O Si O O O O O O O O Si O O O O O Si O O Hf O Hf O O O O O O Hf O O O Hf Hf O Hf O O Hf Hf Hf O O Hf O Hf O O Hf Hf Hf O Hf O O O Hf O O Hf Hf Hf O O O O O O Hf O O Hf O O O O O O O O O O Hf O O Hf Hf O O O O O O O O O O Pm Ge O Pm O O O O O O Ge Ge Ge O Ge O Ge", "tags": "00001001110001000001110011011001110110111000011011000011100110111100100022121212221221212222211121112112212222112212212112211122222111111211111111111111111111111111111", "positions_angstrom": [[8.664, 9.329, 6.177], [10.185, 8.838, 6.116], [7.684, 6.596, 6.03], [7.259, 2.282, 8.456], [10.496, 7.462, 13.123], [2.057, 10.131, 6.098], [5.978, 1.662, 7.662], [4.511, 6.795, 12.247], [6.089, 9.425, 12.56], [2.815, 2.386, 9.003], [9.453, 3.037, 5.183], [3.985, 9.291, 7.573], [4.941, 5.082, 6.203], [10.217, 0.156, 9.11], [10.035, 4.465, 7.432], [1.264, 8.725, 8.162], [8.048, 9.364, 7.697], [1.68, 3.224, 8.23], [7.469, 8.053, 8.497], [3.499, 9.92, 12.388], [3.631, 7.363, 9.612], [1.916, 9.879, 12.18], [6.226, 5.941, 5.687], [8.746, 0.332, 5.567], [5.288, 4.348, 9.101], [3.974, 6.318, 10.812], [8.416, 2.32, 7.341], [9.214, 0.827, 10.211], [4.173, 3.198, 9.236], [5.539, 1.998, 6.117], [4.389, 0.881, 5.846], [1.65, -0.157, 17.758], [10.213, 8.189, 10.107], [7.829, 1.401, 9.662], [3.386, 0.126, 6.888], [2.25, 1.973, 10.447], [0.449, 4.924, 9.89], [2.026, 5.938, 6.051], [8.839, 10.146, 11.25], [4.974, 10.11, 11.638], [6.779, 3.721, 9.012], [6.88, 1.986, 5.194], [7.811, 8.13, 5.429], [4.512, 8.522, 8.875], [0.859, 4.606, 8.346], [10.047, 1.994, 10.95], [1.072, 2.105, 11.509], [1.22, 8.806, 6.54], [1.155, 5.041, 11.364], [2.69, 5.37, 11.03], [9.922, 4.499, 5.804], [8.8, 5.603, 5.408], [1.813, 5.718, 7.652], [5.887, 7.891, 8.356], [8.909, 8.55, 10.994], [1.081, 3.596, 12.139], [5.386, 1.209, 11.483], [4.932, 5.23, 7.807], [3.539, 5.602, 5.585], [1.727, 9.745, 10.568], [1.231, 0.868, 12.576], [0.9, 5.006, 5.287], [4.836, 9.574, 10.091], [0.636, 9.348, 9.469], [7.699, 8.014, 10.089], [9.544, 10.064, 14.437], [4.967, 3.49, 5.893], [1.839, 7.519, 5.798], [9.071, 7.88, 12.428], [8.409, 1.913, 5.77], [7.998, 6.759, 7.645], [3.024, 1.074, 8.131], [6.692, 4.882, 21.931], [7.803, 3.132, 21.641], [5.834, 5.576, 13.132], [10.524, 10.13, 21.443], [3.773, 2.435, 16.546], [8.134, 1.383, 23.455], [10.086, 8.661, 17.778], [5.325, 1.38, 23.407], [10.524, 3.125, 21.439], [4.027, 10.129, 23.03], [2.007, 7.046, 17.872], [2.555, 10.129, 21.638], [7.805, 10.134, 21.641], [2.981, 8.491, 16.958], [1.44, 1.379, 21.92], [1.489, 2.754, 17.567], [1.442, 8.38, 21.922], [2.883, 8.38, 23.452], [2.882, 1.382, 23.446], [9.279, 3.13, 23.028], [1.441, 4.878, 21.921], [10.772, 3.264, 19.205], [0.949, 1.444, 19.802], [8.848, 3.19, 18.638], [6.692, 8.384, 21.929], [5.226, 5.355, 10.357], [0.41, 6.656, 18.905], [9.23, 1.072, 16.642], [5.276, 10.132, 21.447], [4.929, 6.392, 19.388], [5.028, 2.963, 19.32], [9.279, 10.132, 23.03], [8.136, 4.881, 23.457], [10.75, 10.104, 19.324], [10.577, 1.38, 23.399], [5.326, 4.881, 23.405], [2.554, 6.63, 21.639], [6.689, 1.383, 21.93], [8.167, 5.224, 16.145], [6.523, 1.378, 19.789], [4.028, 6.629, 23.031], [4.025, 3.13, 23.03], [8.018, 8.548, 18.244], [10.522, 6.628, 21.439], [5.325, 8.379, 23.402], [0.5, 3.766, 15.058], [2.882, 4.879, 23.451], [1.073, 8.391, 19.888], [2.872, 5.01, 16.329], [9.281, 6.63, 23.03], [8.135, 8.386, 23.456], [4.065, 1.228, 19.054], [5.214, 10.073, 19.332], [4.253, 7.455, 15.875], [5.274, 6.63, 21.446], [10.577, 4.878, 23.396], [5.274, 3.13, 21.447], [2.554, 3.131, 21.634], [10.577, 8.375, 23.398], [3.97, 4.704, 19.376], [6.542, 5.028, 19.782], [6.617, 8.282, 19.778], [7.885, 8.143, 16.17], [10.646, 9.765, 16.043], [6.403, 3.111, 17.825], [7.804, 6.633, 21.646], [7.662, 1.352, 17.87], [7.673, 4.81, 18.055], [4.183, 8.383, 18.816], [1.605, 8.632, 15.583], [10.01, 7.062, 14.636], [10.686, 4.962, 17.606], [1.098, 8.651, 12.879], [4.858, 1.597, 14.024], [5.655, 5.852, 17.5], [7.675, 1.494, 13.433], [7.266, 6.668, 13.898], [8.711, 6.576, 18.639], [7.312, 9.838, 14.351], [2.394, 1.267, 16.857], [0.509, 6.137, 12.337], [9.845, 1.939, 14.518], [1.092, 4.944, 19.871], [6.567, 9.998, 17.857], [8.778, -0.138, 19.032], [1.257, 0.96, 15.507], [6.586, 1.114, 16.01], [3.828, -0.02, 16.347], [4.435, 5.756, 16.161], [1.323, 4.255, 16.462], [8.372, 6.685, 15.258], [6.252, 3.759, 12.517], [4.886, 1.338, 15.742], [5.102, 4.954, 14.786], [6.12, 2.057, 12.847]]}, "notes_on_the_results": {"known_limit": "Where our DFT code holds a lanthanide's 4f shell in the core, it uses pslibrary's PAW files with an added f projector. That projector was set by agreement with VASP, so a repeat in VASP isn't wholly independent. "}, "run_times": ["melt and quench of 2 cells with the learned potential PET-MAD, 64 runs (167 atoms): 2,065 to 4,726 s each on 4 vCPUs (AMD EPYC, Intel Xeon).", "r²SCAN relaxation in our DFT code, 127 runs (167 atoms): 105 to 1,175 s each on 16 vCPUs (AMD EPYC, Intel Xeon).", "HSE06 single point in our DFT code, 4 runs (167 atoms): 451 to 855 s each on 16 vCPUs (AMD EPYC)."]}